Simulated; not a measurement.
{"formula": "ZnNiAl4O8", "space_group": "R3m", "property": "electronic permittivity and Born charges", "method": {"name": "HSE06 perturbation theory, with the ions held, on the structure from r²SCAN+U (U = 2.4 eV on Ni), in its magnetic order and averaged over that order's domains", "program": "dft", "known_error": "In our tests of HSE06 on 15 magnetic insulators, beside four in which it gave no value or didn't finish, the electronic permittivity was typically 6% from the measured one, and no crystal's mean error was much over 10%, except in two compounds of Eu, whose values were 20 and 51% too high."}, "notes": ["The indices and the reflectance, at normal incidence, hold well below the gap and above the vibrations, and the polarisability is by Clausius and Mossotti's relation. A single permittivity is a mean over directions, and the single index and the reflectance follow from the mean electronic permittivity. The principal indices are listed lowest first, and the birefringence is their spread.", "Tensors have x along a and y in the plane of a and b, and a Born tensor is that of the atom at its site's listed position, with a row for each direction of the field. An element's sites are numbered in the structure's order.", "The structure's stability wasn't tested in HSE06.", "The remaining notes are on the crystal's structure and ground state.", "In our tests on oxides of divalent Mn or Ni, the gap in r²SCAN with a U was mostly too narrow, by up to 1.8 eV.", "r²SCAN+U can choose the wrong magnetic order, or give one to a crystal that really has none.", "With a U, an order of the d orbitals can distort a crystal far more than it really does."], "structure": {"cell": {"a": 5.697, "c": 14.111}, "sites": [["Zn", "3a", 0, 0, 0], ["Ni", "3a", 0, 0, 0.2532], ["Al", "3a", 0, 0, 0.625], ["Al", "9b", 0.1669, 0.8331, 0.4589], ["O", "3a", 0, 0, 0.3919], ["O", "3a", 0, 0, 0.861], ["O", "9b", 0.1477, 0.8523, 0.713], ["O", "9b", 0.1845, 0.8155, 0.2033]], "relaxed_in": "r²SCAN+U (U = 2.4 eV on Ni)", "starting_structure": "a calculated one, made by putting other elements into a structure from the Materials Project or the Crystallography Open Database and relaxing it with the learned potential PET-OMat"}, "values": {"electronic_permittivity": 3.23, "refractive_index": 1.8, "principal_refractive_indices": [1.792, 1.799, 1.799], "birefringence": 0.007, "reflectance_below_the_gap": 0.081, "electronic_polarisability_Å3_per_formula_unit": 13.5, "electronic_permittivity_tensor": [[3.24, 0, 0], [0, 3.24, 0], [0, 0, 3.21]], "born_charges_e": [{"site": "Zn", "mean": 2.12}, {"site": "Ni", "mean": 2.08, "tensor": [[2.03, 0, 0], [0, 2.03, 0], [0, 0, 2.17]]}, {"site": "Al1", "mean": 2.94, "tensor": [[2.82, 0, 0], [0, 2.82, 0], [0, 0, 3.18]]}, {"site": "Al2", "mean": 2.96, "tensor": [[3.08, -0.15, -0.1], [-0.15, 2.9, 0.06], [-0.1, 0.06, 2.88]]}, {"site": "O1", "mean": -2.12, "tensor": [[-1.98, 0, 0], [0, -1.98, 0], [0, 0, -2.41]]}, {"site": "O2", "mean": -2.0, "tensor": [[-1.87, 0, 0], [0, -1.87, 0], [0, 0, -2.26]]}, {"site": "O3", "mean": -1.99, "tensor": [[-2.11, 0.13, 0.11], [0.13, -1.96, -0.06], [0.1, -0.06, -1.92]]}, {"site": "O4", "mean": -1.97, "tensor": [[-2.09, 0.15, 0], [0.15, -1.91, 0], [0.15, -0.09, -1.9]]}]}, "ground_state": {"method": "r²SCAN+U", "program": "dft", "energy_above_hull_meV_per_atom": 31, "magnetic_order": "antiferromagnetic"}, "notes_on_the_results": {"notes": ["The remaining notes are on the crystal's structure and ground state.", "The crystal's structure is within 0.1 Å of space group F-43m.", "The crystal's relaxation began in space group F-43m with 14 atoms in the primitive cell, and didn't keep that symmetry."]}, "run_times": {"this_property": ["HSE06 single point (28 atoms, 15 k-points, spin-polarised): 12 min on 16 vCPUs (AMD EPYC).", "HSE06 DFPT permittivity and Born charges with their ground state (28 atoms, 15 k-points, spin-polarised): 14 min on 32 vCPUs (AMD EPYC).", "Together these used 11 vCPU-hours."]}}